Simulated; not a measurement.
{"series": "The cleavage of D5₁₃ crystals on (0 1 -1 2)", "what_changes": "the crystal", "about": "These values are gathered from the members' own records, and the series may have further members that aren't given here. A pair of members is compared in the methods that have both. The methods disagree on it if two put it in opposite orders, each by more than any stated margin, and it's otherwise too close to tell if one is within that margin. Signs are counted likewise. A percentage is null where the mean size is within the margin. Agreement between methods doesn't show that they're right.", "quantities": [{"quantity": "the lowest relaxed work of separation, in J/m²", "methods_and_checks": ["The work of separation is the energy to part the crystal at a cut, per unit area, and so is the sum of the two new faces' energies. The rigid one moves the two sides apart with no atom relaxed, and the traction is its slope with the opening. r²SCAN relaxed a member in VASP 6.6.1 (a patched build), and any other functional is a single point on its structures, strained to its own lattice but for HSE06 and r²SCAN+rVV10. The main method missed its check against published measurements, most of them taken from abstracts or at second hand: Griffith's toughness was off by 64% (1.3 MPa√m) at the median of 12 measured planes of metallic crystals, and too low in 9, as plastic flow adds to the real one, and the order was right in 60% of the pairs whose measurements differ by over 30%. The plane of lowest toughness was one that is seen to cleave most readily in 36 of 47 crystals."], "members": [{"member": "Ni2Al3", "note": "No wider cell was searched.", "r2SCAN": 4.09, "PBEsol": 4.06, "RPBE": 3.34, "r2SCAN+rVV10": 4.48}, {"member": "Pd2Al3", "note": "No wider cell was searched.", "r2SCAN": 3.29, "PBEsol": 3.35, "RPBE": 2.64, "r2SCAN+rVV10": 3.69}], "agreement": {"margin": 0.03, "all methods": {"on_each_member's_sign": {"agree": 2, "disagree": 0}, "on_each_pair's_order": {"agree": 1, "disagree": 0}}, "PBEsol against r2SCAN": {"on_each_member's_sign": {"agree": 2, "disagree": 0}, "on_each_pair's_order": {"agree": 1, "disagree": 0}, "mean_difference": 0.015, "mean_absolute_difference_as_percent_of_the_mean_size": 1.2, "mean_absolute_difference_in_changes_between_members_as_percent_of_their_mean_size": 11.3}, "RPBE against r2SCAN": {"on_each_member's_sign": {"agree": 2, "disagree": 0}, "on_each_pair's_order": {"agree": 1, "disagree": 0}, "mean_difference": -0.7, "mean_absolute_difference_as_percent_of_the_mean_size": 19.0, "mean_absolute_difference_in_changes_between_members_as_percent_of_their_mean_size": 12.5}, "r2SCAN+rVV10 against r2SCAN": {"on_each_member's_sign": {"agree": 2, "disagree": 0}, "on_each_pair's_order": {"agree": 1, "disagree": 0}, "mean_difference": 0.395, "mean_absolute_difference_as_percent_of_the_mean_size": 10.7, "mean_absolute_difference_in_changes_between_members_as_percent_of_their_mean_size": 1.2}}}, {"quantity": "the rigid work of separation, in J/m²", "methods_and_checks": ["The work of separation is the energy to part the crystal at a cut, per unit area, and so is the sum of the two new faces' energies. The rigid one moves the two sides apart with no atom relaxed, and the traction is its slope with the opening. r²SCAN relaxed a member in VASP 6.6.1 (a patched build), and any other functional is a single point on its structures, strained to its own lattice but for HSE06 and r²SCAN+rVV10. The main method missed its check against published measurements, most of them taken from abstracts or at second hand: Griffith's toughness was off by 64% (1.3 MPa√m) at the median of 12 measured planes of metallic crystals, and too low in 9, as plastic flow adds to the real one, and the order was right in 60% of the pairs whose measurements differ by over 30%. The plane of lowest toughness was one that is seen to cleave most readily in 36 of 47 crystals."], "members": [{"member": "Ni2Al3", "note": "No wider cell was searched.", "r2SCAN": 4.22, "PBEsol": 4.18, "RPBE": 3.43, "r2SCAN+rVV10": 4.62}, {"member": "Pd2Al3", "note": "No wider cell was searched.", "r2SCAN": 3.41, "PBEsol": 3.45, "RPBE": 2.72, "r2SCAN+rVV10": 3.81}], "agreement": {"margin": 0.03, "all methods": {"on_each_member's_sign": {"agree": 2, "disagree": 0}, "on_each_pair's_order": {"agree": 1, "disagree": 0}}, "PBEsol against r2SCAN": {"on_each_member's_sign": {"agree": 2, "disagree": 0}, "on_each_pair's_order": {"agree": 1, "disagree": 0}, "mean_difference": 0.0, "mean_absolute_difference_as_percent_of_the_mean_size": 1.0, "mean_absolute_difference_in_changes_between_members_as_percent_of_their_mean_size": 9.9}, "RPBE against r2SCAN": {"on_each_member's_sign": {"agree": 2, "disagree": 0}, "on_each_pair's_order": {"agree": 1, "disagree": 0}, "mean_difference": -0.74, "mean_absolute_difference_as_percent_of_the_mean_size": 19.4, "mean_absolute_difference_in_changes_between_members_as_percent_of_their_mean_size": 12.3}, "r2SCAN+rVV10 against r2SCAN": {"on_each_member's_sign": {"agree": 2, "disagree": 0}, "on_each_pair's_order": {"agree": 1, "disagree": 0}, "mean_difference": 0.4, "mean_absolute_difference_as_percent_of_the_mean_size": 10.5, "mean_absolute_difference_in_changes_between_members_as_percent_of_their_mean_size": 0.0}}}, {"quantity": "the peak of the rigid traction, in GPa", "methods_and_checks": ["The work of separation is the energy to part the crystal at a cut, per unit area, and so is the sum of the two new faces' energies. The rigid one moves the two sides apart with no atom relaxed, and the traction is its slope with the opening. r²SCAN relaxed a member in VASP 6.6.1 (a patched build), and any other functional is a single point on its structures, strained to its own lattice but for HSE06 and r²SCAN+rVV10. The main method missed its check against published measurements, most of them taken from abstracts or at second hand: Griffith's toughness was off by 64% (1.3 MPa√m) at the median of 12 measured planes of metallic crystals, and too low in 9, as plastic flow adds to the real one, and the order was right in 60% of the pairs whose measurements differ by over 30%. The plane of lowest toughness was one that is seen to cleave most readily in 36 of 47 crystals."], "members": [{"member": "Ni2Al3", "note": "No wider cell was searched.", "r2SCAN": 28.3, "PBEsol": 27.3, "RPBE": 23.8, "r2SCAN+rVV10": 29.1}, {"member": "Pd2Al3", "note": "No wider cell was searched.", "r2SCAN": 22.3, "PBEsol": 22.3, "RPBE": 18.7, "r2SCAN+rVV10": 23.2}], "agreement": {"margin": 0.3, "all methods": {"on_each_member's_sign": {"agree": 2, "disagree": 0}, "on_each_pair's_order": {"agree": 1, "disagree": 0}}, "PBEsol against r2SCAN": {"on_each_member's_sign": {"agree": 2, "disagree": 0}, "on_each_pair's_order": {"agree": 1, "disagree": 0}, "mean_difference": -0.5, "mean_absolute_difference_as_percent_of_the_mean_size": 2.0, "mean_absolute_difference_in_changes_between_members_as_percent_of_their_mean_size": 16.7}, "RPBE against r2SCAN": {"on_each_member's_sign": {"agree": 2, "disagree": 0}, "on_each_pair's_order": {"agree": 1, "disagree": 0}, "mean_difference": -4.05, "mean_absolute_difference_as_percent_of_the_mean_size": 16.0, "mean_absolute_difference_in_changes_between_members_as_percent_of_their_mean_size": 15.0}, "r2SCAN+rVV10 against r2SCAN": {"on_each_member's_sign": {"agree": 2, "disagree": 0}, "on_each_pair's_order": {"agree": 1, "disagree": 0}, "mean_difference": 0.85, "mean_absolute_difference_as_percent_of_the_mean_size": 3.4, "mean_absolute_difference_in_changes_between_members_as_percent_of_their_mean_size": 1.7}}}, {"quantity": "Griffith's toughness at its least, in MPa√m", "methods_and_checks": ["The work of separation is the energy to part the crystal at a cut, per unit area, and so is the sum of the two new faces' energies. The rigid one moves the two sides apart with no atom relaxed, and the traction is its slope with the opening. r²SCAN relaxed a member in VASP 6.6.1 (a patched build), and any other functional is a single point on its structures, strained to its own lattice but for HSE06 and r²SCAN+rVV10. The main method missed its check against published measurements, most of them taken from abstracts or at second hand: Griffith's toughness was off by 64% (1.3 MPa√m) at the median of 12 measured planes of metallic crystals, and too low in 9, as plastic flow adds to the real one, and the order was right in 60% of the pairs whose measurements differ by over 30%. The plane of lowest toughness was one that is seen to cleave most readily in 36 of 47 crystals."], "members": [{"member": "Ni2Al3", "note": "No wider cell was searched.", "r2SCAN": 1.04}, {"member": "Pd2Al3", "note": "No wider cell was searched.", "r2SCAN": 0.83}]}]}